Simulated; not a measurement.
{"defect": "a vacancy of O", "passivant": "OH", "place": "0.3 Å into the Si₀.₇₅Ge₀.₂₅ from interface 1, strained Si₀.₇₅Ge₀.₂₅(001) under SiO₂", "stack": "SiO₂ on strained Si₀.₇₅Ge₀.₂₅(001)", "series": ["the passivants of one O vacancy (at O208, a vacancy of O) in a stack of SiO₂ on strained Si₀.₇₅Ge₀.₂₅(001), by the passivant"], "model": "The clean cell has 208 atoms and is 10.9 × 10.9 Å in the plane. It repeats 18 Å of Si₀.₇₅Ge₀.₂₅ and 12 Å of amorphous SiO₂, with no vacuum. In the plane the Si₀.₇₅Ge₀.₂₅ has r²SCAN's lattice constant of Si (a = 5.444 Å). The alloy is ordered, but its atoms that bond to the film's anions are all Si, and so are those that bear H. Its band edges are those of a 16-atom cell of another order, which in r²SCAN lay within 0.06 eV (about 10% of the gap) of the mean of six random 64-atom ones. The film is one small, fully bonded network of about 2.2 g/cm³, which stands in for the glass. The channel's atoms with one, two and three bonds to O number 2, 5 and 2 at interface 1, and 2, 5 and 0 at interface 2. The cell has the bonds of a model of SiO₂ on Si(001). That is one of 48 networks that were annealed by switching bonds under a model of springs, with six H atoms on chosen sorts of site. The learned potential PET-MAD relaxed the lowest, and r²SCAN chose among eight for a low energy, a clean gap, a small field in the channel and a usual density. The cell was aged until 47 anneals and pushes with PET-MAD proposed nothing that r²SCAN put 0.01 eV lower. r²SCAN then relaxed its atoms and its period. A real interface has many local structures, and this is only one. The disorder of so small a cell leaves a built-in field of about 0.5 V/nm in the film, in HSE06, which shifts its levels with depth. The alloy's order has two planes of pure Si and two of half Ge in turn, which a trend with depth will follow. The three planes beside interface 2 have no Ge.", "method": "Plane-wave PAW DFT in our DFT code, with waves that fade out about a cutoff of 510 eV and end at 561, the one k-point (¼, ¼, ¼) and 0.01 eV of Gaussian smearing. The meta-GGA r²SCAN and the screened hybrid HSE06 each relaxed all the atoms, at a fixed lattice. The learned potential PET-MAD, which knows no charge, relaxed 46 starts of the bare defect and 62 with the passivant, and proposed their forms. Rough neutral single points, and then the relaxed states' orbitals, suggested which charges could be stable with the Fermi level between about -1.6 and 2.5 eV on HSE06's scale below. No charge past ±4 was tried, nor past ±2 in a cell that differs from the clean one only by an O atom or an added H. r²SCAN relaxed the likeliest forms, and any that were built by rule, with the charge +2, +1 or 0 when bare and +1, 0 or −1 with the passivant. In each charge that the bare defect or the passivated one held, it also relaxed any new form among the lowest two that another learned potential found from those forms and 32 or more distortions. For the bare and the passivated defect that search had two rounds, whose starts and forms are counted together, repeats included. The second had more and other distortions, and handed up to twice as many forms to r²SCAN. HSE06 relaxed the lowest of them, and further starts. Each charge's lowest state was then solved again with a free spin and a search for lower electronic states. A charge counts only if it stays at the defect, and its periodic images are removed by this study's own solution of Komsa and Pasquarello's model for layered dielectrics. The single points are only of the charges that HSE06 holds. So small a cell can't show a shallow level. A layer's band edges are calculated apart, in the same functional on a k-mesh, and lined up by the potential at its inner atoms. They are the bulk material's, and lack a thin layer's confinement, though a monolayer's are those of the lone sheet. A crystal's have r²SCAN's shift from spin–orbit coupling, which nothing else has, and a glass's lie in the tails of its bands. No energy has vibrations or temperature.", "known_errors": "Against 10 measured activation energies of H₂'s reaction with dangling bonds and of the H's loss, with zero-point terms, HSE06 was 0.35 eV off on average (16% of their size). That missed our marks, but beat predicting no change between like cases. The others' mean misses were: HISS 0.36 eV (17%), r²SCAN 0.39 eV (18%). At the Si and Ge of a channel, its barriers counted from H₂ in the gas were on average 0.33 eV too low (21%), and its energies to free an H atom 0.48 eV too high (18%). Some of the measured barriers count from H₂ dissolved in the oxide, which could move that first error by 0.1 eV (6%) either way. Those are all in Si, SiGe, SiC or SiO₂, and no other material's, passivant's or step's energy was checked. r²SCAN's anharmonic X–H stretches were on average 2.6% from 12 measured ones, some of them on free surfaces. That failed our check, as it did no better between like cases than predicting no change. Against 10 measured levels of dangling bonds at Si and SiC under SiO₂, HSE06 was 0.58 eV off on average (28% of the gap). That failed our check, as it did no better between like cases than predicting no change. On Si its +1/0 levels were on average 0.31 eV too low (28%), and its 0/−1 levels 0.13 eV too high (12%). On SiC those of a C adatom over a second-layer C, which may not be the measured centre, were 2.01 eV too high (62%). Against 46 measured levels of main-group defects in bulk crystals, placed in the middle of such stacks' channels, HSE06 gave a value for 43, and was 0.13 eV off on average (7% of the gap). That missed our marks, but beat predicting no change between like cases. Against 24 measured levels of transition metals placed likewise, HSE06 was 0.18 eV off on average (13% of the gap). That passed our check. Against 9 measured levels in insulators, which are less surely assigned, HSE06 gave a value for 7, and was 0.54 eV off on average (8% of the insulator's calculated gap), mostly too low. That missed our marks, but beat predicting no change between like cases. Against 36 measured valence offsets at insulators, HSE06 was 0.73 eV off on average (36% of their size), mostly too low. That missed our marks, but beat predicting no change between like cases. HSE06's isotropic hyperfine couplings were a median of 22% from 9 measured ones. That missed our marks, but beat predicting no change between like cases. A 4×4 k-mesh moved r²SCAN's formation energies of seven defects by up to 0.03 eV (about 1%) in a stack on Si that is 12 Å wide, and a Si vacancy's by 0.18 eV (about 5%) in one of 11 Å. The search for forms had one round unless the method says two, and it can miss a lower one, above all in a glass. After one round, a harder search put some charge over 0.1 eV lower in r²SCAN in 18 of 70 random defects, by 0.55 eV on average (19% of those formation energies) and up to 1.3. After two, a third round did so in 8 of 50 others, by 0.47 eV on average (23% of those formation energies) and up to 1.0. A state with fewer than two unpaired electrons had our DFT code's light search for lower electronic states, and its standard one lowered none of 180 such states. In 139 defects, VASP's r²SCAN levels on the same structures differed by 0.02 eV on average (0.8% of the first layer's HSE06 gap). In 73 cases drawn at random, a wider search from another seed found a passivated form over 0.1 eV lower in r²SCAN for 21, by up to 3.44 eV (74% of its binding energy). In 69 cases, VASP's r²SCAN binding energy on the same structures differed by 0.03 eV on average (0.5%).", "notes": ["In each charge the search preferred forms in which each group stays whole. One with other bonds can be lower.", "Bare: Other charges were tried only in r²SCAN, which gave none that HSE06 took up. This cell can't show a shallow level.", "With the passivant: The defect may have further levels in its own layer's wider gap, since a charge whose orbital lies in the bands of Si₀.₇₅Ge₀.₂₅ can't be kept on it here.", "With the passivant: At a level outside the gap of Si₀.₇₅Ge₀.₂₅, one of the two charges would in time give its carrier to those bands. It stays at the defect here, since this thin cell's gap is wider or its own atoms hold it."], "conventions": "Edges, levels and orbitals count from each functional's own valence edge of Si₀.₇₅Ge₀.₂₅, where that layer comes nearest to the bare defect. A built-in field makes that edge vary with depth, which moves any energy that changes the charge. A binding energy is what it takes to remove the passivant, and a reaction energy is negative where passivation gives energy off. An energy at an edge or at mid-gap has the Fermi level there in Si₀.₇₅Ge₀.₂₅, and each defect in its lowest held charge. Atoms keep their numbers in the clean stack, added ones follow those, and z runs across the layers. Each near atom is at its periodic image nearest the defect, so a bond may cross the cell's edge. An IAO charge is an atom's charge in our DFT code's intrinsic atomic orbitals.", "band_edges_eV": {"HSE06": {"Si₀.₇₅Ge₀.₂₅": {"valence": 0.0, "conduction": 0.91}, "amorphous SiO₂": {"valence": -3.75, "conduction": 3.72}}, "HISS": {"Si₀.₇₅Ge₀.₂₅": {"valence": 0.0, "conduction": 1.17}, "amorphous SiO₂": {"valence": -4.27, "conduction": 4.27}}, "TASK": {"Si₀.₇₅Ge₀.₂₅": {"valence": 0.0, "conduction": 0.84}, "amorphous SiO₂": {"valence": -3.57, "conduction": 4.93}}, "r²SCAN": {"Si₀.₇₅Ge₀.₂₅": {"valence": 0.0, "conduction": 0.57}, "amorphous SiO₂": {"valence": -3.15, "conduction": 3.21}}, "G₀W₀ from HSE06, in the bulk crystal, on HSE06's scale, with no like correction to the defect's levels": {"known_error": "G₀W₀'s edges aren't shown to be better than the hybrids'. It has no vertex terms or vibrations, its gap of Si is 1.41 eV, or 26% over the 1.12 measured at room temperature, and a start from r²SCAN made seven crystals' gaps 6 to 15% narrower.", "Si₀.₇₅Ge₀.₂₅": {"valence": -0.55, "conduction": 0.63}}}, "binding_energy_eV": {"against a free OH radical": {"at the valence edge": {"HSE06": 4.57, "HISS": 4.94, "r²SCAN": 4.48}, "at mid-gap": {"HSE06": 4.11, "HISS": 4.36, "r²SCAN": 4.2}, "at the conduction edge": {"HSE06": 3.65, "HISS": 3.77, "r²SCAN": 3.91}}}, "reaction_energy_at_mid-gap_eV": {"exchanging atoms with H₂ molecules and O₂ molecules": {"HSE06": -3.72, "HISS": -4.13, "r²SCAN": -3.75}, "from H₂O, giving off 1/2 H₂": {"HSE06": -1.1, "HISS": -1.37, "r²SCAN": -1.26}}, "effect on the gap of Si₀.₇₅Ge₀.₂₅": {"bare, it is neutral across the gap; with the passivant, it has the charge +1 across the gap, as a fixed charge or an ionised donor": ["HSE06", "HISS", "r²SCAN"], "bare, it is neutral across the gap; with the passivant, it has a deep level in the gap": ["TASK"]}, "lowest_held_charges_as_the_Fermi_level_rises_through_that_gap": {"bare": {"HSE06": ["0"], "HISS": ["0"], "TASK": ["0"], "r²SCAN": ["0"]}, "passivated": {"HSE06": ["+1"], "HISS": ["+1"], "TASK": ["+1", "−1"], "r²SCAN": ["+1"]}}, "charge_transition_levels_eV": {"bare": "No deep level was found.", "passivated": {"+1/−1": {"HSE06": 1.09, "HISS": 1.39, "TASK": 0.79, "r²SCAN": 0.81}}}, "agreement_of_the_functionals": {"spread_of_the_binding_energy_at_mid-gap": "0.25 eV, or 6% of HSE06's binding energy", "all_give_the_reaction_with_the_elements_one_sign": true}, "bare_at_mid-gap_in_HSE06": [{"charge": "0", "net_spin_moment_mu_B": 0, "atoms": [{"atom": "Si99", "bonds_angstrom": {"O190": 1.657, "Si92": 2.364, "Ge91": 2.4, "Si98": 2.597}, "bond_angles_degrees": [99.2, 102.8, 105.1, 107.9, 111.4, 128.0], "iao_charge": 0.58, "iao_charge_in_the_clean_stack": 1.11}, {"atom": "Si98", "bonds_angstrom": {"O203": 1.659, "Ge95": 2.323, "Si90": 2.325, "Si99": 2.597}, "bond_angles_degrees": [97.2, 101.6, 107.9, 109.1, 111.8, 129.1], "iao_charge": 0.58, "iao_charge_in_the_clean_stack": 1.08}], "distances_across_the_defect_angstrom": {"Si99–Si98": 2.6}, "new_bonds_angstrom": {"Si98–Si99": 2.6}, "largest_move_of_a_host_atom_angstrom": {"within 5 Å": 0.28, "beyond": 0.21}, "included_correction_for_periodic_images_eV": 0.0}], "passivated_in_HSE06": [{"charge": "+1", "net_spin_moment_mu_B": 0, "atoms": [{"atom": "O209", "bonds_angstrom": {"H210": 0.979, "Si99": 1.807, "Si98": 1.818}, "bond_angles_degrees": [111.0, 112.3, 132.5], "iao_charge": -0.73}, {"atom": "H210", "bonds_angstrom": {"O209": 0.979}, "iao_charge": 0.43}, {"atom": "Si99", "bonds_angstrom": {"O190": 1.618, "O209": 1.807, "Si92": 2.336, "Ge91": 2.368}, "bond_angles_degrees": [98.5, 103.6, 110.3, 112.9, 114.0, 116.8], "iao_charge": 1.0, "iao_charge_in_the_clean_stack": 1.11}, {"atom": "Si98", "bonds_angstrom": {"O203": 1.617, "O209": 1.818, "Ge95": 2.289, "Si90": 2.314}, "bond_angles_degrees": [100.0, 103.1, 108.1, 108.8, 114.4, 120.2], "iao_charge": 0.98, "iao_charge_in_the_clean_stack": 1.08}], "distances_across_the_defect_angstrom": {"Si99–Si98": 3.32}, "new_bonds_angstrom": {"Si98–O209": 1.82, "Si99–O209": 1.81, "O209–H210": 0.98}, "largest_move_of_a_host_atom_angstrom": {"within 5 Å": 0.14, "beyond": 0.11}, "included_correction_for_periodic_images_eV": 0.07, "near_atoms_angstrom": {"O209": [-0.09, -0.11, -0.25], "H210": [0.23, 0.28, 0.59], "Si99": [-1.43, 0.87, -0.95], "Si98": [1.13, -1.24, -0.99], "O190": [-2.06, 1.44, 0.42], "O203": [1.86, -1.78, 0.34], "O200": [1.47, 1.72, 1.71], "O108": [-0.88, -3.1, -0.55], "Si92": [-0.34, 2.4, -2.33], "Ge95": [2.65, -0.01, -2.19], "Si90": [-0.19, -2.81, -2.06], "Si105": [2.15, 2.77, 0.61], "Ge91": [-2.98, -0.41, -2.22], "Si84": [1.1, 1.1, -3.65], "O183": [-0.15, 1.44, 3.71], "Si100": [0.8, 3.84, -0.91], "Ge103": [3.78, 1.39, -0.47], "Si117": [1.36, 1.86, 3.35], "O166": [-1.58, -0.84, 3.67], "Si123": [3.16, -2.38, 1.12], "Si81": [-1.61, -1.72, -3.62]}}, {"charge": "−1", "net_spin_moment_mu_B": 0, "atoms": [{"atom": "O209", "bonds_angstrom": {"H210": 0.957, "Si98": 1.658}, "bond_angles_degrees": [116.3], "iao_charge": -0.82}, {"atom": "H210", "bonds_angstrom": {"O209": 0.957}, "iao_charge": 0.39}, {"atom": "Si99", "bonds_angstrom": {"O190": 1.692, "Si92": 2.35, "Ge91": 2.376}, "bond_angles_degrees": [102.5, 105.7, 110.3], "iao_charge": 0.35, "iao_charge_in_the_clean_stack": 1.11}, {"atom": "Si98", "bonds_angstrom": {"O209": 1.658, "O203": 1.714, "Si90": 2.33, "Ge95": 2.332}, "bond_angles_degrees": [89.1, 91.7, 97.6, 106.4, 123.8, 129.2], "iao_charge": 0.93, "iao_charge_in_the_clean_stack": 1.08}], "distances_across_the_defect_angstrom": {"Si99–Si98": 2.86}, "new_bonds_angstrom": {"Si98–O209": 1.66, "O209–H210": 0.96}, "largest_move_of_a_host_atom_angstrom": {"within 5 Å": 0.82, "beyond": 0.16}, "localised_orbitals": [{"eV": 0.01, "spin": "both", "filling": 1.0, "share_on_the_near_atoms": 0.68, "largest_shares": {"Si99": 0.28, "Si98": 0.08, "Si92": 0.07, "Ge91": 0.05}}], "included_correction_for_periodic_images_eV": 0.02}], "hydrogen's_vibrations_in_r²SCAN": {"charge": "+1", "stretches_with_only_that_bond's_atoms_moving_per_cm": [{"bond": "O209–H210", "length_angstrom": 0.984, "with_H": {"harmonic": 3435, "anharmonic_fundamental": 3205}, "with_D": {"harmonic": 2501, "anharmonic_fundamental": 2379}}]}, "higher_forms_with_the_passivant": {"charge −1": {"r²SCAN": [{"eV_higher": 0.06, "net_spin_moment_mu_B": 0, "new_bonds_angstrom": {"Si98–O209": 1.67, "O209–H210": 0.96}}, {"eV_higher": 0.21, "net_spin_moment_mu_B": 0, "new_bonds_angstrom": {"Si99–O209": 1.63, "O209–H210": 0.96}}]}}, "charges_tried_and_not_held_with_the_passivant": {"HSE06": {"0": "an electron lay in the stack's own empty states, wholly or in part"}}, "run_times": ["r²SCAN relaxation in our DFT code, 12 runs (207 to 208 atoms): 37 to 390 s each on 16 vCPUs (AMD EPYC, Intel Xeon).", "search of the defect's forms with the learned potential PET-MAD, 4 runs (207 to 209 atoms): 164 to 507 s each on 16 vCPUs (AMD EPYC, Intel Xeon).", "r²SCAN single point with a search for lower states in our DFT code, 2 runs (207 to 208 atoms): 97 to 102 s each on 16 vCPUs (AMD EPYC).", "r²SCAN rough single points on the proposed forms in our DFT code, 6 runs (207 to 209 atoms): 26 to 115 s each on 16 vCPUs (AMD EPYC, AMD EPYC 9755).", "relaxations with a learned potential, and not DFT, 8 runs (207 to 209 atoms): 7 to 15 s each on one shared H100.", "HSE06 relaxation in our DFT code (208 atoms): 221 s on 16 vCPUs (AMD EPYC).", "HSE06 single point with a search for lower states in our DFT code, 3 runs (208 to 209 atoms): 29 to 34 s each on one H100.", "HSE06 relaxation in our DFT code (207 atoms): 17 s on one H200.", "HSE06 single point with a search for lower states in our DFT code (207 atoms): 34 s on one H200.", "HISS single point with a search for lower states in our DFT code, 2 runs (207 to 208 atoms): 49 to 58 s each on one H200.", "TASK single point with a search for lower states in our DFT code, 2 runs (207 to 208 atoms): 91 to 122 s each on 16 vCPUs (AMD EPYC, Intel Xeon).", "r²SCAN relaxation in our DFT code, 15 runs (208 to 209 atoms): 10 to 23 s each on one H100.", "r²SCAN single point with a search for lower states in our DFT code, 3 runs (209 atoms): 12 to 14 s each on one H100.", "HSE06 relaxation in our DFT code, 4 runs (209 atoms): 18 to 62 s each on one H100.", "HISS single point with a search for lower states in our DFT code, 2 runs (209 atoms): 49 to 56 s each on one H100.", "TASK single point with a search for lower states in our DFT code, 2 runs (209 atoms): 13 to 19 s each on one H100.", "r²SCAN displacements of hydrogen in our DFT code (209 atoms): 304 s on 16 vCPUs (AMD EPYC 9755)."]}